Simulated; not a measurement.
{"formula": "B4C", "space_group": "Cm", "property": "a dopant's or impurity's charge states, levels and formation energy", "of": {"defect": "interstitial Ta"}, "series": ["Guests between the atoms in B4C (Cm)", "Ta between the atoms in different crystals"], "results": {"r²SCAN": {"method": {"name": "r²SCAN supercell at one k-point, searched from several starting structures in PBEsol, with more supplied afterwards, corrected for its size, and set against HSE06's band edges, with the energies of the states that are stable or nearly so from a larger supercell of 315 atoms", "program": "VASP 6.6.1 for the supercells and the alignment of the band edges, and our DFT code for the host's permittivities, gap in HSE06 and competing phases, with our own scripts for the search, the relaxations and the size correction", "known_error": "As it's run here, against 10 measured levels of interstitials (all in Si or Ge), this method was 0.08 eV off on average, or 7% of the gap (18% at worst), where guessing mid-gap is 27% off. Any that it didn't find in the gap (2) count as at its edge. That passed our mark. As it's run here, against 33 measured levels of 4d and 5d metals on a site (21 in Si or Ge), this method was 0.18 eV off on average, or 14% of the gap (35% at worst), and mostly too high, where guessing mid-gap is 26% off. Any that it didn't find in the gap (5) count as at its edge. That passed our mark. The tests of the method as it's run here weren't blind: the calculation, and our rules for which values count, were refined after results on those cases had been seen, though nothing was fitted to them. Formation energies were checked only for 8 interstitial 3d metals in Si, and were 0.43 eV (16%) from measured ones on average, and mostly too low.", "formation_energies": "They are VASP's, all lowered by 0.15 eV, which is our DFT code's difference from it on single points at a charge of +1, each with its own elements. That is because VASP's PAW files here are lighter. At a charge of −3 the shifted energy still lies about 0.15 eV above our DFT code's."}, "values": {"host_band_gap_in_HSE06_eV": 3.8, "stable_charges": [3, 1, 0, -1, -2, -3], "transition_levels": [{"charges": "+3/+1", "above_valence_band_eV": 1.02, "below_conduction_band_eV": 2.78}, {"charges": "+1/0", "above_valence_band_eV": 2.08, "below_conduction_band_eV": 1.72}, {"charges": "0/-1", "above_valence_band_eV": 2.28, "below_conduction_band_eV": 1.52}, {"charges": "-1/-2", "above_valence_band_eV": 3.19, "below_conduction_band_eV": 0.61}, {"charges": "-2/-3", "above_valence_band_eV": 3.6, "below_conduction_band_eV": 0.2}], "formation_energy_with_fermi_level_at_valence_band_top_eV": {"+4": 5.95, "+3": 5.5, "+2": 6.87, "+1": 7.54, "0": 9.62, "-1": 11.9, "-2": 15.09, "-3": 18.69, "-4": 22.9}, "formation_energy_with_fermi_level_in_mid_gap_eV": 9.44, "growth_for_these_energies": {"favours_the_defect": "most", "chemical_potentials_from_elements_at_0_K_eV": {"Ta": -2.03}, "in_equilibrium_with": ["elemental C", "solid Ta₅B₁₂ from our own calculations"]}, "unpaired_electrons": {"+3": 0, "+1": 0, "0": 1, "-1": 0, "-2": 1, "-3": 0}, "capture_of_a_carrier": {"charge_before": 0, "captures": "hole", "zero_phonon_line_eV": 2.08, "relaxation_energy_eV": 0.64, "mean_phonon_energy_meV": null, "huang_rhys_factor": null, "classical_barrier_to_nonradiative_capture_eV": null, "emission_peak_if_radiative_eV": 1.44, "emission_width_at_300_K_eV": null}}, "bader_charges": {"method": "Bader's partition of r²SCAN's density in our DFT code, on VASP's structures and spins, in units of e. They are usually much smaller than formal charges.", "by_the_cell's_charge": {"+3": {"guest": 1.81, "nearest_neighbours": [{"element": "B", "count": 3, "mean_charge": -0.23, "in_the_perfect_crystal": 0.24}, {"element": "C", "count": 2, "mean_charge": -2.48, "in_the_perfect_crystal": -2.35}]}, "+1": {"guest": 1.78, "nearest_neighbours": [{"element": "B", "count": 5, "mean_charge": 0.11, "in_the_perfect_crystal": 0.76}, {"element": "C", "count": 3, "mean_charge": -2.47, "in_the_perfect_crystal": -2.45}]}, "0": {"guest": 1.87, "nearest_neighbours": [{"element": "B", "count": 9, "mean_charge": 0.04, "in_the_perfect_crystal": 0.59}, {"element": "C", "count": 2, "mean_charge": -2.26, "in_the_perfect_crystal": -2.36}]}, "−1": {"guest": 1.84, "nearest_neighbours": [{"element": "B", "count": 11, "mean_charge": 0.19, "in_the_perfect_crystal": 0.62}, {"element": "C", "count": 2, "mean_charge": -2.3, "in_the_perfect_crystal": -2.36}]}, "−2": {"guest": 1.83, "nearest_neighbours": [{"element": "B", "count": 7, "mean_charge": 0.22, "in_the_perfect_crystal": 0.62}, {"element": "C", "count": 3, "mean_charge": -2.4, "in_the_perfect_crystal": -2.45}]}, "−3": {"guest": 1.53, "nearest_neighbours": [{"element": "B", "count": 6, "mean_charge": 0.19, "in_the_perfect_crystal": 0.77}, {"element": "C", "count": 3, "mean_charge": -2.55, "in_the_perfect_crystal": -2.45}]}}}, "second_code": {"method": "Our DFT code repeated the stable states in r²SCAN as single points on VASP's structures and spins, with its own PAW files and its own energies of the elements. It then searched each for a lower electronic state, with the spin free and the atoms held. The structures, the band edges, any change in a larger supercell and any hydrogen-like estimate are taken from the first calculation, so those aren't checked.", "levels_above_valence_band": {"(+3/+1)": {"VASP_eV": 1.02, "dft_eV": 1.0, "difference_as_percent_of_the_gap": -0.5}, "(+1/0)": {"VASP_eV": 2.08, "dft_eV": 2.07, "difference_as_percent_of_the_gap": -0.3}, "(0/−1)": {"VASP_eV": 2.28, "dft_eV": 2.26, "difference_as_percent_of_the_gap": -0.5}, "(−1/−2)": {"VASP_eV": 3.19, "dft_eV": 3.13, "difference_as_percent_of_the_gap": -1.6}, "(−2/−3)": {"VASP_eV": 3.6, "dft_eV": 3.54, "difference_as_percent_of_the_gap": -1.6}}, "formation_energy_from_the_elements_in_mid_gap": {"VASP_eV": 7.56, "dft_eV": 7.41, "difference_as_percent": -2.0}, "search_by_charge": {"+3": "It found no state more than 0.05 eV lower.", "+1": "It found no state more than 0.05 eV lower.", "0": "It found no state more than 0.05 eV lower.", "−1": "It found no state more than 0.05 eV lower.", "−2": "It found no state more than 0.05 eV lower.", "−3": "It found no state more than 0.05 eV lower."}}, "g0w0": {"method": "Our DFT code ran G₀W₀ from r²SCAN, without spin–orbit coupling, on the host's own cell, with a k-mesh of 4×4×4, and on the defect's closed shells, with the supercell's 120 sites and one k-point. A closed shell's quasiparticle gives the level with the atoms held, and our own code corrects that for the cell's size, taking its charge as a point. VASP's energy of the relaxation that follows is added where an electron leaves, and subtracted where one arrives. A level that takes several electrons at once is the mean of its steps. These levels weren't converged in the cell's size or checked against measurements, and a d or f level can depend strongly on the functional from which G₀W₀ starts.", "host's_gap_eV": 4.06, "levels": {"(+3/+1)": {"r²SCAN's_level_as_percent_of_HSE06's_gap": 27, "G₀W₀'s_level_above_its_valence_band_eV": 0.93, "as_percent_of_its_gap": 23, "steps": [{"from_charge": 3, "to_charge": 2, "G₀W₀'s_level_with_the_atoms_held_eV": 1.13, "r²SCAN's_relaxation_energy_in_the_first_supercell_eV": 0.08, "change_in_a_larger_supercell_eV": 0.23}, {"from_charge": 1, "to_charge": 2, "G₀W₀'s_level_with_the_atoms_held_eV": 0.34, "r²SCAN's_relaxation_energy_in_the_first_supercell_eV": 0.36, "change_in_a_larger_supercell_eV": -0.1}]}, "(+1/0)": {"r²SCAN's_level_as_percent_of_HSE06's_gap": 55, "G₀W₀'s_level_above_its_valence_band_eV": 2.13, "as_percent_of_its_gap": 52, "steps": [{"from_charge": 1, "to_charge": 0, "G₀W₀'s_level_with_the_atoms_held_eV": 2.75, "r²SCAN's_relaxation_energy_in_the_first_supercell_eV": 0.4, "change_in_a_larger_supercell_eV": -0.22}]}, "(0/−1)": {"r²SCAN's_level_as_percent_of_HSE06's_gap": 60, "G₀W₀'s_level_above_its_valence_band_eV": 2.31, "as_percent_of_its_gap": 57, "steps": [{"from_charge": -1, "to_charge": 0, "G₀W₀'s_level_with_the_atoms_held_eV": 2.08, "r²SCAN's_relaxation_energy_in_the_first_supercell_eV": 0.25, "change_in_a_larger_supercell_eV": -0.03}]}, "(−1/−2)": {"r²SCAN's_level_as_percent_of_HSE06's_gap": 84, "G₀W₀'s_level_above_its_valence_band_eV": 3.22, "as_percent_of_its_gap": 79, "steps": [{"from_charge": -1, "to_charge": -2, "G₀W₀'s_level_with_the_atoms_held_eV": 3.72, "r²SCAN's_relaxation_energy_in_the_first_supercell_eV": 0.78, "doubt": "Relaxed from its copy nearest the initial structure, the final state lies 0.13 eV higher in this supercell, so the relaxation energy is unsure by at least that difference.", "change_in_a_larger_supercell_eV": 0.29}]}, "(−2/−3)": {"r²SCAN's_level_as_percent_of_HSE06's_gap": 95, "G₀W₀'s_level_above_its_valence_band_eV": 3.72, "as_percent_of_its_gap": 92, "steps": [{"from_charge": -3, "to_charge": -2, "G₀W₀'s_level_with_the_atoms_held_eV": 3.13, "r²SCAN's_relaxation_energy_in_the_first_supercell_eV": 0.82, "doubt": "Relaxed from its copy nearest the initial structure, the final state lies 0.13 eV higher in this supercell, so the relaxation energy is unsure by at least that difference.", "change_in_a_larger_supercell_eV": -0.23}]}}}}, "HSE06": {"method": {"name": "HSE06 supercell at one k-point, with the atoms relaxed from where r²SCAN left them after a search in PBEsol, and from the structures that were supplied afterwards, and corrected for its size, with r²SCAN's changes of energy in a larger supercell of 315 atoms", "program": "Our DFT code, after the semilocal runs in VASP 6.6.1, with our own scripts for the search, the relaxations and the size correction", "known_error": "As it's run here, against 9 measured levels of interstitials (all in Si or Ge), this method was 0.13 eV off on average, or 12% of the gap (28% at worst), where guessing mid-gap is 26% off. Any that it didn't find in the gap (2) count as at its edge. That missed our pass mark, since it lacked over a fifth of the levels. It gave no value for 1 more. As it's run here, against 33 measured levels of 4d and 5d metals on a site (21 in Si or Ge), this method was 0.12 eV off on average, or 10% of the gap (32% at worst), and mostly too high, where guessing mid-gap is 26% off. Any that it didn't find in the gap (6) count as at its edge. That passed our mark. The tests of the method as it's run here weren't blind: the calculation, and our rules for which values count, were refined after results on those cases had been seen, though nothing was fitted to them."}, "values": {"host_band_gap_eV": 3.81, "stable_charges": [3, 1, 0, -1, -2, -3], "transition_levels": [{"charges": "+3/+1", "above_valence_band_eV": 0.91, "below_conduction_band_eV": 2.9}, {"charges": "+1/0", "above_valence_band_eV": 2.01, "below_conduction_band_eV": 1.8}, {"charges": "0/-1", "above_valence_band_eV": 2.15, "below_conduction_band_eV": 1.66}, {"charges": "-1/-2", "above_valence_band_eV": 3.29, "below_conduction_band_eV": 0.52}, {"charges": "-2/-3", "above_valence_band_eV": 3.33, "below_conduction_band_eV": 0.48}], "capture_of_a_carrier": {"charge_before": 0, "captures": "hole", "zero_phonon_line_eV": 2.01, "relaxation_energy_eV": 0.68, "mean_phonon_energy_meV": null, "huang_rhys_factor": null, "classical_barrier_to_nonradiative_capture_eV": null, "emission_peak_if_radiative_eV": 1.33, "emission_width_at_300_K_eV": null}}}, "DD-RSH-CAM": {"method": {"name": "DD-RSH-CAM supercell at one k-point, with the atoms relaxed from where r²SCAN left them after a search in PBEsol, and from the structures that were supplied afterwards, and corrected for its size, with r²SCAN's changes of energy in a larger supercell of 315 atoms", "program": "Our DFT code, after the semilocal runs in VASP 6.6.1, with our own scripts for the search, the relaxations and the size correction", "known_error": "As it's run here, against 9 measured levels of interstitials (all in Si or Ge), this method was 0.23 eV off on average, or 20% of the gap (54% at worst), and mostly too high, where guessing mid-gap is 26% off. Any that it didn't find in the gap (2) count as at its edge. That missed our pass mark, since it lacked over a fifth of the levels. It gave no value for 1 more. As it's run here, against 31 measured levels of 4d and 5d metals on a site (21 in Si or Ge), this method was 0.17 eV off on average, or 13% of the gap (32% at worst), and mostly too high, where guessing mid-gap is 25% off. Any that it didn't find in the gap (6) count as at its edge. That passed our mark. It gave no value for 2 more. The tests of the method as it's run here weren't blind: the calculation, and our rules for which values count, were refined after results on those cases had been seen, though nothing was fitted to them."}, "values": {"host_band_gap_eV": 4.02, "stable_charges": [3, 1, 0, -1, -2, -3], "transition_levels": [{"charges": "+3/+1", "above_valence_band_eV": 1.02, "below_conduction_band_eV": 3.0}, {"charges": "+1/0", "above_valence_band_eV": 2.11, "below_conduction_band_eV": 1.91}, {"charges": "0/-1", "above_valence_band_eV": 2.25, "below_conduction_band_eV": 1.76}, {"charges": "-1/-2", "above_valence_band_eV": 3.36, "below_conduction_band_eV": 0.65}, {"charges": "-2/-3", "above_valence_band_eV": 3.46, "below_conduction_band_eV": 0.56}], "capture_of_a_carrier": {"charge_before": 0, "captures": "hole", "zero_phonon_line_eV": 2.11, "relaxation_energy_eV": 0.66, "mean_phonon_energy_meV": null, "huang_rhys_factor": null, "classical_barrier_to_nonradiative_capture_eV": null, "emission_peak_if_radiative_eV": 1.44, "emission_width_at_300_K_eV": null}}}}, "agreement": "The functionals r²SCAN, HSE06 and DD-RSH-CAM agree that this defect can turn positive (a donor level) or negative (an acceptor level), and that it is stable at a charge of +3, +1, 0, −1, −2 and −3. A level counts here however deep it is, and needn't dope the crystal. Of the levels that can be compared, (−2/−3) differs most: r²SCAN, HSE06 and DD-RSH-CAM put it 95%, 87% and 86% of the way up their gaps, and differ by 9% of the gap. These results aren't independent: they share the structures that were supplied, the hybrids otherwise start from r²SCAN's structures and spins, or from each other's, and try no other charge, and r²SCAN takes HSE06's band edges.", "formation_energy_from_the_elements_in_mid_gap": {"about": "The guest comes from its element at 0 K, and any atom that it replaces returns to its own, so no compound limits their chemical potentials. The Fermi level is in the middle of HSE06's gap, and each method has its own lowest charge there. The elements have r²SCAN's structures and magnetic orders in each method, but for weak moments and moves worth under 0.05 eV, and any change that r²SCAN found in a larger supercell is added in each. Unless it's noted otherwise, the r²SCAN and rev-vdW-DF2 values are VASP's, shifted by our DFT code's difference from it on single points in r²SCAN. The HSE06 value comes from the same code and supercells as its levels, with no dispersion forces. The rev-vdW-DF2 value comes from single points in VASP on r²SCAN's structures and spins, at each charge within 0.5 eV of the lowest in r²SCAN. HSE06's and rev-vdW-DF2's formation energies haven't been checked against measurements. HSE06's value rests on elemental Ta, and a hybrid is poorly suited to a metal with partly filled d bands.", "r²SCAN": {"program": "VASP, shifted towards our DFT code", "charge": 1, "energy_eV": 7.41}, "HSE06": {"program": "our DFT code", "charge": 1, "energy_eV": 7.39, "by_charge_with_fermi_level_at_valence_band_top_eV": {"+3": 3.67, "+1": 5.49, "0": 7.49, "−1": 9.64, "−2": 12.93, "−3": 16.26}}, "rev-vdW-DF2": {"program": "VASP, shifted towards our DFT code", "charge": 1, "energy_eV": 7.1}, "agreement": {"on_the_sign": "they agree", "spread_eV": 0.31, "spread_as_percent_of_the_mean_size": 4}}, "explaining_quantities": {"about": "These are for the first supercell, and the charges that came out stable, except those whose energy is only an estimate. Each functional relaxes from the last one's structure, and stops once it's predicted to gain under 8 meV more (16 in r²SCAN, after its first step), so distances may be a few hundredths of an Å off its own minimum, or still the last one's. One k-point can split bonds that should be equal, by as much as 6% for a soft centre in a narrow gap, and so a splitting of that size doesn't show a real distortion. A guest's move off its site may be false too. Orbitals are Kohn–Sham ones at the supercell's one k-point, which misses the band edges, and count from that functional's own valence-band top with no correction for the cell's charge, so they aren't transition levels. The nearest atoms needn't all be bonded.", "host_band_edges_on_r²SCAN's_structure_with_the_mean_potentials_aligned": {"r²SCAN": {"valence_band_top_eV": 0.0, "conduction_band_bottom_eV": 3.24}, "HSE06": {"valence_band_top_eV": -0.43, "conduction_band_bottom_eV": 3.37}}, "host_static_permittivity_in_r²SCAN_principal_values": [7.3, 8.0, 8.2], "r²SCAN": {"moments_and_shares": "within VASP's atomic spheres", "by_charge": {"+3": {"nearest_atoms_Å": {"C": [1.97, 2.24], "B": [2.0, 2.21, 2.28, 2.42]}, "largest_move_of_a_host_atom_Å": 1.02, "the_cell's_moment_μB": 0, "highest_filled_orbital": {"eV": 0.45, "percent_on_the_guest": 28}, "lowest_empty_orbital": {"eV": 1.79, "percent_on_the_guest": 34}}, "+1": {"nearest_atoms_Å": {"C": [2.0, 2.23, 2.28], "B": [2.01, 2.06, 2.31, 2.32, 2.35, 2.44, 2.49]}, "largest_move_of_a_host_atom_Å": 0.73, "the_cell's_moment_μB": 0, "highest_filled_orbital": {"eV": 0.72, "percent_on_the_guest": 26}, "lowest_empty_orbital": {"eV": 2.48, "percent_on_the_guest": 12}}, "0": {"nearest_atoms_Å": {"C": [2.07, 2.27], "B": [2.12, 2.19, 2.22, 2.26, 2.35, 2.36, 2.42, 2.44, 2.49, 2.53]}, "largest_move_of_a_host_atom_Å": 2.94, "the_cell's_moment_μB": 1, "moment_on_the_guest_μB": 0.18, "highest_filled_orbital": {"eV": 1.31, "percent_on_the_guest": 23}, "lowest_empty_orbital": {"eV": 1.84, "percent_on_the_guest": 26}}, "-1": {"nearest_atoms_Å": {"B": [2.09, 2.22, 2.25, 2.31, 2.33, 2.36, 2.43, 2.47, 2.48, 2.52], "C": [2.09, 2.21]}, "largest_move_of_a_host_atom_Å": 2.92, "the_cell's_moment_μB": 0, "highest_filled_orbital": {"eV": 1.49, "percent_on_the_guest": 20}, "lowest_empty_orbital": {"eV": 2.59, "percent_on_the_guest": 55}}, "-2": {"nearest_atoms_Å": {"C": [2.04, 2.09, 2.13], "B": [2.16, 2.26, 2.26, 2.28, 2.34, 2.37, 2.44]}, "largest_move_of_a_host_atom_Å": 2.83, "the_cell's_moment_μB": 1, "moment_on_the_guest_μB": 0.21, "highest_filled_orbital": {"eV": 1.67, "percent_on_the_guest": 26}, "lowest_empty_orbital": {"eV": 2.09, "percent_on_the_guest": 25}}, "-3": {"nearest_atoms_Å": {"B": [2.04, 2.1, 2.17, 2.18, 2.25, 2.41, 2.49, 2.5, 2.5], "C": [2.21, 2.23, 2.35]}, "largest_move_of_a_host_atom_Å": 1.03, "the_cell's_moment_μB": 0, "highest_filled_orbital": {"eV": 1.6, "percent_on_the_guest": 18}, "lowest_empty_orbital": {"eV": 2.82, "percent_on_the_guest": 24}}}}, "HSE06": {"moments_and_shares": "Hirshfeld's and Voronoi's, in our DFT code", "by_charge": {"+3": {"nearest_atoms_Å": {"C": [1.96, 2.23], "B": [1.99, 2.23, 2.29, 2.42]}, "largest_move_of_a_host_atom_Å": 1.04, "the_cell's_moment_μB": 0, "highest_filled_orbital": {"eV": 0.44, "percent_on_the_guest": 19}, "lowest_empty_orbital": {"eV": 2.38, "percent_on_the_guest": 22}}, "+1": {"nearest_atoms_Å": {"C": [1.98, 2.24, 2.27], "B": [2.0, 2.05, 2.32, 2.33, 2.34, 2.45]}, "largest_move_of_a_host_atom_Å": 0.73, "the_cell's_moment_μB": 0, "highest_filled_orbital": {"eV": 0.74, "percent_on_the_guest": 16}, "lowest_empty_orbital": {"eV": 3.1, "percent_on_the_guest": 6}}, "0": {"nearest_atoms_Å": {"C": [2.06, 2.26], "B": [2.12, 2.19, 2.22, 2.26, 2.35, 2.36, 2.43, 2.44, 2.48, 2.53]}, "largest_move_of_a_host_atom_Å": 2.93, "the_cell's_moment_μB": 1, "moment_on_the_guest_μB": 0.19, "highest_filled_orbital": {"eV": 1.42, "percent_on_the_guest": 14}, "lowest_empty_orbital": {"eV": 2.37, "percent_on_the_guest": 15}}, "-1": {"nearest_atoms_Å": {"B": [2.08, 2.22, 2.24, 2.29, 2.35, 2.37, 2.45, 2.46, 2.49, 2.51], "C": [2.08, 2.21]}, "largest_move_of_a_host_atom_Å": 2.91, "the_cell's_moment_μB": 0, "highest_filled_orbital": {"eV": 1.55, "percent_on_the_guest": 12}, "lowest_empty_orbital": {"eV": 3.22, "percent_on_the_guest": 36}}, "-2": {"nearest_atoms_Å": {"C": [2.05, 2.08, 2.14], "B": [2.18, 2.24, 2.26, 2.27, 2.32, 2.38, 2.45]}, "largest_move_of_a_host_atom_Å": 2.84, "the_cell's_moment_μB": 1, "moment_on_the_guest_μB": 0.23, "highest_filled_orbital": {"eV": 1.84, "percent_on_the_guest": 16}, "lowest_empty_orbital": {"eV": 2.66, "percent_on_the_guest": 14}}, "-3": {"nearest_atoms_Å": {"B": [2.01, 2.08, 2.17, 2.18, 2.26, 2.41, 2.47, 2.5, 2.51], "C": [2.21, 2.23, 2.33]}, "largest_move_of_a_host_atom_Å": 1.02, "the_cell's_moment_μB": 0, "highest_filled_orbital": {"eV": 1.71, "percent_on_the_guest": 11}, "lowest_empty_orbital": {"eV": 3.43, "percent_on_the_guest": 13}}}}, "DD-RSH-CAM": {"moments_and_shares": "Hirshfeld's and Voronoi's, in our DFT code", "by_charge": {"+3": {"nearest_atoms_Å": {"C": [1.96, 2.23], "B": [1.99, 2.23, 2.29, 2.42]}, "largest_move_of_a_host_atom_Å": 1.04, "the_cell's_moment_μB": 0, "highest_filled_orbital": {"eV": 0.42, "percent_on_the_guest": 18}, "lowest_empty_orbital": {"eV": 2.6, "percent_on_the_guest": 21}}, "+1": {"nearest_atoms_Å": {"C": [2.0, 2.23, 2.27], "B": [2.01, 2.06, 2.32, 2.32, 2.33, 2.45, 2.49]}, "largest_move_of_a_host_atom_Å": 0.73, "the_cell's_moment_μB": 0, "highest_filled_orbital": {"eV": 0.72, "percent_on_the_guest": 16}, "lowest_empty_orbital": {"eV": 3.29, "percent_on_the_guest": 6}}, "0": {"nearest_atoms_Å": {"C": [2.06, 2.26], "B": [2.12, 2.19, 2.22, 2.26, 2.35, 2.36, 2.43, 2.44, 2.48, 2.53]}, "largest_move_of_a_host_atom_Å": 2.94, "the_cell's_moment_μB": 1, "moment_on_the_guest_μB": 0.19, "highest_filled_orbital": {"eV": 1.4, "percent_on_the_guest": 14}, "lowest_empty_orbital": {"eV": 2.59, "percent_on_the_guest": 14}}, "-1": {"nearest_atoms_Å": {"B": [2.08, 2.22, 2.24, 2.29, 2.35, 2.37, 2.45, 2.47, 2.49, 2.51], "C": [2.08, 2.21]}, "largest_move_of_a_host_atom_Å": 2.91, "the_cell's_moment_μB": 0, "highest_filled_orbital": {"eV": 1.54, "percent_on_the_guest": 12}, "lowest_empty_orbital": {"eV": 3.42, "percent_on_the_guest": 35}}, "-2": {"nearest_atoms_Å": {"C": [2.04, 2.09, 2.16], "B": [2.17, 2.25, 2.27, 2.28, 2.32, 2.38, 2.43]}, "largest_move_of_a_host_atom_Å": 2.83, "the_cell's_moment_μB": 1, "moment_on_the_guest_μB": 0.25, "highest_filled_orbital": {"eV": 1.82, "percent_on_the_guest": 17}, "lowest_empty_orbital": {"eV": 2.9, "percent_on_the_guest": 14}}, "-3": {"nearest_atoms_Å": {"B": [2.02, 2.08, 2.17, 2.18, 2.26, 2.41, 2.47, 2.5, 2.51], "C": [2.21, 2.23, 2.33]}, "largest_move_of_a_host_atom_Å": 1.02, "the_cell's_moment_μB": 0, "highest_filled_orbital": {"eV": 1.67, "percent_on_the_guest": 11}, "lowest_empty_orbital": {"eV": 3.64, "percent_on_the_guest": 12}}}}}, "structure": {"host": {"relaxed_in": "r²SCAN", "relaxed_by": "our DFT code", "cell": {"a": 8.752, "b": 5.594, "c": 5.045, "beta": 118.81}, "sites": [["B", "2a", 0, 0, 0], ["B", "2a", 0.1853, 0, 0.6569], ["B", "2a", 0.3835, 0, 0.6313], ["B", "2a", 0.694, 0, 0.8085], ["B", "4b", 0.0249, 0.1624, 0.324], ["B", "4b", 0.1327, 0.2567, 0.1186], ["B", "4b", 0.251, 0.2543, 0.5142], ["B", "4b", 0.3567, 0.1609, 0.3041], ["C", "2a", 0.1965, 0, 0.9944], ["C", "2a", 0.5729, 0, 0.9234], ["C", "2a", 0.8176, 0, 0.701]], "starting_structure": "a calculated one from the Alexandria database"}, "defect_in_r²SCAN": {"supercell_vectors_Å": [[-4.862, 0.0, 8.841], [-8.752, -5.594, 0.0], [8.752, -5.594, 0.0]], "the_16_nearest_atoms_from_the_guest_by_charge_Å": {"+3": [["C", -1.69, -0.1, -1.0], ["B", -0.75, -1.48, 1.11], ["B", -0.85, 1.57, 1.31], ["C", 2.04, -0.15, -0.9], ["B", 0.79, 1.91, 0.96], ["B", -0.76, -0.12, -2.29], ["B", 0.78, -2.16, 0.95], ["B", 2.18, 1.25, -0.05], ["B", -2.17, 1.29, -0.12], ["B", 1.13, -0.16, -2.27], ["B", -1.22, -0.21, 2.22], ["B", -2.1, -1.59, -0.09], ["B", 2.17, -1.56, -0.04], ["B", 1.29, 2.7, -0.6], ["B", -2.33, 1.13, 1.7], ["B", 0.29, 1.29, -2.81]], "+1": [["C", -0.62, -1.88, -0.28], ["B", -1.9, 0.34, 0.58], ["B", 0.43, -0.56, 1.94], ["C", 1.12, 1.39, -1.34], ["C", -1.55, 1.61, -0.4], ["B", 0.09, -1.6, -1.67], ["B", 1.59, 0.58, 1.59], ["B", -0.34, 1.94, -1.28], ["B", 1.04, 0.03, -2.21], ["B", 2.02, 1.46, 0.0], ["B", 0.09, -2.21, 1.28], ["B", -1.3, 0.11, 2.23], ["B", -2.24, -1.29, -0.06], ["B", 1.91, -1.41, -1.68], ["B", 2.94, 0.0, 0.54], ["B", -0.51, -0.51, -3.02]], "0": [["C", 0.49, 0.89, -1.8], ["B", -0.98, 0.02, 1.88], ["B", -1.52, -1.5, -0.46], ["B", -2.14, -0.03, 0.59], ["B", -1.73, 1.39, -0.47], ["C", 1.56, -0.15, 1.64], ["B", 2.33, -0.18, 0.2], ["B", 1.85, 0.6, -1.35], ["B", 1.7, -1.14, -1.29], ["B", 0.07, -1.99, -1.4], ["B", -0.38, 1.99, -1.45], ["B", 0.39, 1.28, 2.14], ["B", 0.47, -1.44, 2.15], ["B", -0.64, 2.75, 0.06], ["B", -0.51, -2.88, 0.06], ["C", 0.41, 2.68, 1.29]], "-1": [["B", -1.04, 0.06, 1.81], ["C", 0.43, 0.88, -1.85], ["C", 1.57, -0.23, 1.53], ["B", -1.57, -1.49, -0.52], ["B", -2.19, -0.02, 0.55], ["B", -1.78, 1.38, -0.52], ["B", 2.31, -0.22, 0.14], ["B", 1.79, 0.59, -1.41], ["B", 1.65, -1.16, -1.36], ["B", 0.02, -1.99, -1.46], ["B", 0.25, 1.31, 2.09], ["B", -0.43, 1.98, -1.5], ["B", 0.4, -1.42, 2.06], ["B", -0.7, 2.76, -0.01], ["B", -0.57, -2.89, -0.01], ["C", 0.33, 2.7, 1.24]], "-2": [["C", 1.96, -0.44, 0.37], ["C", -1.29, -0.55, 1.56], ["C", -0.13, 1.6, 1.4], ["B", 1.93, 0.88, -0.42], ["B", -0.15, 1.62, -1.56], ["B", -2.17, -0.53, 0.31], ["B", -1.49, 0.64, -1.6], ["B", -1.46, -1.31, -1.27], ["B", 0.68, 2.27, 0.06], ["B", 1.64, -1.78, -0.36], ["B", 0.03, -2.27, -1.19], ["B", -1.11, 0.76, 2.32], ["B", 1.49, 0.96, -2.15], ["B", -2.85, 0.99, -0.38], ["B", -0.99, -1.83, 2.32], ["B", 2.55, -0.42, 1.77]], "-3": [["B", 1.76, -1.02, -0.14], ["B", 1.07, 1.74, 0.46], ["B", -1.49, -0.66, 1.44], ["B", -0.48, 0.83, 1.95], ["C", -2.09, -0.69, -0.12], ["C", 1.07, -1.62, 1.09], ["B", 0.41, 0.08, -2.21], ["C", -0.36, 2.12, 0.95], ["B", -0.8, 1.21, -1.92], ["B", -2.21, 0.71, -0.9], ["B", 2.3, 0.66, -0.72], ["B", 0.79, -1.63, -1.73], ["B", -1.3, 2.14, -0.35], ["B", -0.37, -2.14, 1.72], ["B", 1.15, 0.31, 2.59], ["B", -2.13, -2.12, -0.86]]}}}, "notes": {"on all the methods": ["Charges from +5 to −5 were calculated, in a supercell of 120 atoms whose images lie 10.1 Å apart. There, at one mean-value k-point, away from Γ, VASP relaxed 223 defect structures with PBEsol, and then, with r²SCAN, the best at each charge that the defect held. A relaxation stops, often at its first step in the second functional, once it is predicted to gain under 4 meV more in the first or 8 meV in the second (16 after its first step), and that gain is counted. One that runs out of steps may have up to 50 meV left. The size correction (after Kumagai and Oba) uses a static permittivity of 7.3 to 8.2 by axis. Of the structures in PBEsol, 108 began from random places, at charges of +5, +4, +3, +2, +1, 0, −1, −2 and −3. Where PBEsol left other forms near the best there, the lowest few were relaxed in r²SCAN too. Last, five in PBEsol began from the best structure of a nearby charge. That stage, with its finds carried to nearby charges, lowered the first supercell's own state by 0.43 eV at +4, 0.67 eV at +3, 0.13 eV at −2 and 0.14 eV at −4. Since the first supercell's size can decide between close structures, three more of them, at charges of 0 and −1, were relaxed in r²SCAN in a larger one too. For the charge −1 such a structure lies 0.18 eV (5% of HSE06's gap) below the earlier choice there, and 0.09 eV above it in the first supercell. It takes that one's place in both cells. Unless it was supplied later, a structure that was replaced didn't go on to the hybrids, in which it could be the lower. After all that, four more structures were supplied, since other runs of ours suggested a lower state or a further stable charge. At 0 and −1 there were two that we had reached by relaxations, at this charge or others, from a starting structure with the guest in a host atom's place and that atom beside it. At −2 and −4 there were two that we had reached by relaxations, at this charge or others, from a structure that our searches by DFT had found for another guest in this crystal. Each was relaxed in r²SCAN in the first supercell and, if it was sound there, in the larger one, which decides. That lowered r²SCAN's own state by 0.27 eV at 0, 0.43 eV at −1, 0.42 eV at −2 and 0.22 eV at −4. Each form that we had reached so was also tried in PBEsol at any nearby charge where it seemed promising, and only the best were supplied. Its best at −5 was so far from stable in PBEsol that it was taken no further.", "But for what was supplied, only its likeliest places and some random ones were calculated, so a lower one may have been missed.", "A guest that takes a host atom's site, and leaves that atom between the others, can count as this defect too, but the search often misses such forms. The values aren't compared with those of the two as separate defects, which may cost less.", "Only the nearest neighbours are listed, so longer bonds may be left out.", "Every value leaves out spin–orbit coupling, which in r²SCAN hardly changes the host's gap. It is strong in the 5d shell of Ta, so any level or spin that involves that shell is less sure.", "The host was relaxed with its symmetry kept. On a coarser k-mesh that both codes took, VASP's gap with the supercell's PAW files differs from our DFT code's in HSE06 by −0.003 eV (−0.1%), and in DD-RSH-CAM by −0.001 eV (+0.0%).", "DD-RSH-CAM's share of exact exchange comes from the electronic permittivity in r²SCAN, and wasn't made self-consistent. Fitted to the screening in the random-phase approximation on r²SCAN's bands, its inverse range is 1.51 Å⁻¹.", "The search can still miss a lower structure. In 91 settled defects of a random sample, twelve further random starting structures at each charge that they held lowered the least energy at some Fermi level by over 0.1 eV in 11, in r²SCAN's first supercell. The median of those falls was 0.4 eV (17% of the gap), and the largest 1.9 eV. Counting unstable charges too, 27 of 424 states fell by over 0.1 eV. This record's values include no such further random structures.", "At a charge of +4, −2 and −4, the stage with random starts replaced the search's earlier state, for a gain of under 0.5 eV. That earlier state didn't go on to any larger supercell or hybrid, where it could be the lower. ", "To scale any error here, 0.1 eV is 2.6% of this crystal's gap in HSE06. The tests and other runs of ours that the methods' notes cite mostly used earlier builds of the programs."], "on r²SCAN": ["Aligned by the mean electrostatic potential, HSE06's valence-band top lies 0.43 eV below r²SCAN's, and its conduction-band bottom 0.13 eV above r²SCAN's, whose gap is 3.24 eV with the supercell's settings. Unless it is said below, a deep level stays put while those edges move, so its depth changes by that edge's shift.", "With r²SCAN, VASP also relaxed the states that are stable or nearly so in a larger supercell, of 315 atoms whose images lie 13.3 Å apart, and corrected them likewise. That changed their energies by −0.07 eV at +3, +0.16 eV at +2, +0.06 eV at +1, −0.17 eV at 0, −0.19 eV at −1, +0.10 eV at −2, −0.13 eV at −3 and +0.13 eV at −4. The results include those changes, while the structures are the first cell's. Any other charge takes the change of the nearest one that was repeated, or of that one's earlier structure where the larger cell chose another. Counting from the valence-band top, and with the structures that the larger cell chose, the first cell alone gave (+3/+1) at 0.96 eV; (+1/0) at 2.30 eV; (0/−1) at 2.30 eV; (−1/−2) at 2.90 eV. A still larger cell might move (+1/0), (−1/−2) and (−2/−3) by up to as much again, either way.", "The level (+3/+1) takes more than one electron at once (negative U), and there the charge +2 lies 0.35 eV higher.", "At a charge of +3, it has 2 C at 1.97 to 2.24 Å and 3 B at 2.00 to 2.28 Å, and one B atom has moved 1.0 Å away from it. At a charge of +1, it has 3 C at 2.00 to 2.28 Å and 5 B at 2.01 to 2.35 Å, and 2 B atoms have moved 0.7 Å away from it. At a charge of 0, with one unpaired electron and 43% of the atoms' spin on one Ta and one B, it has 2 C at 2.07 to 2.27 Å and 9 B at 2.12 to 2.49 Å, and one C atom has moved 2.9 Å off its site. At a charge of −1, it has 11 B at 2.09 to 2.54 Å and 2 C at 2.09 to 2.21 Å, and one C atom has moved 2.9 Å off its site. At a charge of −2, with one unpaired electron, it has 3 C at 2.04 to 2.13 Å and 7 B at 2.16 to 2.44 Å, and one B atom has moved 2.8 Å off its site.", "From its element at 0 K, whatever else that would form, it costs 2.03 eV less.", "At a charge of 0 the defect can capture a hole from the valence-band top, which frees 2.08 eV. The atoms then rearrange, by 38.8 amu^½ Å in mass-weighted distance, and give 0.64 eV to phonons, so the emission peaks at 1.44 eV. That relaxation includes its change of −0.22 eV from the first supercell to the larger one in r²SCAN, since that cell changed the two charges' energies unequally. Of the first supercell's 0.86 eV, 0.06 eV is the correction for the cell's size, mostly for the ions' polarisation beyond it. The motion and its forces are only those within the cell. An atom moves by 1.5 Å or more, even to the nearest copy of the final structure. Any error in HSE06's gap passes into these energies. So this capture's relaxation may include a step from one well to another, which one pair of parabolas doesn't describe, and no phonon energy, Huang–Rhys factor, barrier or width is given. This isn't the light of a transition within Ta's own d or f shells, which wasn't calculated. In our tests of an earlier version of this method in GaN, emission peaks were 0.15 to 0.9 eV too low, or 4 to 26% of its gap.", "Where Ta has a partly filled d or f shell, its levels are less sure, since r²SCAN misplaces such a shell. That near the conduction-band bottom, and at so high a charge, (−2/−3) may not lie in the gap at all, given the error of the correction for the cell's size.", "With the Fermi level at the valence-band top, the formation energy is 6.51 eV at a charge of +5. By these runs that charge is never stable, and in a larger cell the defect may not keep it.", "The size correction reaches 4.8 eV in the first supercell, so the energy at a charge of +4, +3 and −4 is less sure. The charge 0 is stable by only 0.10 eV, which is within this method's error, so it may not be stable at all. Its structure at a charge of −3 isn't described here, and may differ by bonds that are broken or made. HSE06 often makes so wide a gap too narrow, by a few tenths of an eV or, in the widest, by over 2 eV, so levels may lie further from one edge or both than is given, and one just inside the true gap may be missed. The edges' error also passes into the formation energies of charged states, and of those with a shallow or localised carrier.", "The chemical potentials rest on energies at 0 K in r²SCAN, by our DFT code, of the elements, the host and any competing phases, each relaxed within its symmetry and searched for lower magnetic states in small cells. Those phases were picked from lists of known and predicted crystals by earlier calculations and learned potentials' estimates, so one may have been missed. Unmeasured cells that seem to be only the host with a little of the guest weren't counted.", "The potentials depend on a compound of which our lists have no measured structure. If it isn't really so stable, the defect would usually cost less."], "on HSE06": ["Our DFT code then relaxed the perfect cell and 15 of the defect's structures in HSE06, on the same lattice. The perfect cell's atoms hardly moved. The valence-band top and the gap of 3.81 eV are HSE06's by our DFT code for the crystal's own cell, whose atoms were relaxed likewise, but on a k-mesh and with its symmetry kept. That widened the gap by 0.01 eV.", "At each structure's end our DFT code searched for a lower electronic state, with the net spin free. The atoms were held in that search, so it can miss a state that is lower only once they have moved. For the states that count it found none more than 0.03 eV lower.", "Last, this hybrid relaxed the defect straight from each supplied structure. At 0, −1, −2 and −4 that gave the state that counts, whose gain on relaxing is from there.", "With r²SCAN, VASP also relaxed the states that are stable or nearly so in a larger supercell, of 315 atoms whose images lie 13.3 Å apart, and corrected them likewise. That changed their energies by −0.07 eV at +3, +0.16 eV at +2, +0.06 eV at +1, −0.17 eV at 0, −0.19 eV at −1, +0.10 eV at −2, −0.13 eV at −3 and +0.13 eV at −4. HSE06 wasn't run in that cell, and its energies at those charges are given the same changes. A still larger cell might move a level by up to as much again, either way. Any other charge takes the change of the nearest one that was repeated, or of that one's earlier structure where the larger cell chose another.", "As the Fermi level rises through the gap, the defect's charge goes from +3 to +1, then 0, then −1, then −2, then −3. (+3/+1) lies 0.91 eV above the valence-band top and 2.90 eV below the conduction-band bottom. It takes more than one electron at once (negative U), and there the charge +2 lies 0.41 eV higher. (+1/0) lies 2.01 eV above the valence-band top and 1.80 eV below the conduction-band bottom. (0/−1) lies 2.15 eV above the valence-band top and 1.66 eV below the conduction-band bottom. (−1/−2) lies 3.29 eV above the valence-band top and 0.52 eV below the conduction-band bottom. (−2/−3) lies 3.33 eV above the valence-band top and 0.48 eV below the conduction-band bottom.", "Counting from the valence-band top, the study from r²SCAN's energies, in HSE06's gap of 3.80 eV on r²SCAN's structure, has (+3/+1) at 1.02 eV; (+1/0) at 2.08 eV; (0/−1) at 2.28 eV; (−1/−2) at 3.19 eV; (−2/−3) at 3.60 eV.", "At a charge of +3, it has 2 C at 1.96 to 2.23 Å and 3 B at 1.99 to 2.29 Å, and one B atom has moved 1.0 Å away from it. At a charge of +1, it has 3 C at 1.98 to 2.27 Å and 5 B at 2.00 to 2.34 Å, and 2 B atoms have moved 0.7 Å away from it. At a charge of 0, with one unpaired electron and 50% of the atoms' spin on one Ta, two B and one C, it has 2 C at 2.06 to 2.26 Å and 9 B at 2.12 to 2.48 Å, and one C atom has moved 2.9 Å off its site. At a charge of −1, it has 10 B at 2.08 to 2.51 Å and 2 C at 2.08 to 2.21 Å, and one C atom has moved 2.9 Å off its site. At a charge of −2, with one unpaired electron and 33% of the atoms' spin on one Ta and one C, it has 3 C at 2.05 to 2.14 Å and 7 B at 2.18 to 2.45 Å, and one B atom has moved 2.8 Å off its site.", "The defect's own relaxation in HSE06 gained 0.02 eV at +5, 0.01 eV at +4, 0.01 eV at +3, 0.01 eV at +2, 0.02 eV at +1, 0.01 eV at 0, 0.01 eV at −1, 0.02 eV at −2, 0.02 eV at −3 and 0.07 eV at −4.", "At a charge of 0 the defect can capture a hole from the valence-band top, which frees 2.01 eV. The atoms then rearrange, by 38.8 amu^½ Å in mass-weighted distance, and give 0.68 eV to phonons, so the emission peaks at 1.33 eV. That relaxation includes its change of −0.22 eV from the first supercell to the larger one in r²SCAN, since that cell changed the two charges' energies unequally. Of the first supercell's 0.90 eV, 0.07 eV is the correction for the cell's size, mostly for the ions' polarisation beyond it. The motion and its forces are only those within the cell. An atom moves by 1.5 Å or more, even to the nearest copy of the final structure. Any error in HSE06's gap passes into these energies. So this capture's relaxation may include a step from one well to another, which one pair of parabolas doesn't describe, and no phonon energy, Huang–Rhys factor, barrier or width is given. This isn't the light of a transition within Ta's own d or f shells, which wasn't calculated. This hybrid's light, as it's calculated here, wasn't checked against measurement.", "Where Ta has a partly filled d or f shell, its levels are less sure, since its starting structures and spins come mostly from semilocal functionals, and a hybrid too can misplace such a shell.", "The charges 0 and −2 are stable by 0.07 eV at most, which is within this method's error, so they may not all be stable. HSE06 often makes so wide a gap too narrow, by a few tenths of an eV or, in the widest, by over 2 eV, so levels may lie further from one edge or both than is given, and one just inside the true gap may be missed."], "on DD-RSH-CAM": ["Our DFT code then relaxed the perfect cell and 15 of the defect's structures in DD-RSH-CAM, on the same lattice. The perfect cell's atoms hardly moved. The valence-band top and the gap of 4.02 eV are DD-RSH-CAM's by our DFT code for the crystal's own cell, whose atoms were relaxed likewise, but on a k-mesh and with its symmetry kept. That narrowed the gap by 0.01 eV. DD-RSH-CAM's share of exact exchange falls from 100% at short range to 15% at long range, which is the inverse of the crystal's electronic permittivity, and is half way between at 0.3 Å.", "At each structure's end our DFT code searched for a lower electronic state, with the net spin free. The atoms were held in that search, so it can miss a state that is lower only once they have moved. For the states that count it found none more than 0.03 eV lower.", "Last, this hybrid relaxed the defect straight from each supplied structure. At 0, −1, −2 and −4 that gave the state that counts, whose gain on relaxing is from there.", "With r²SCAN, VASP also relaxed the states that are stable or nearly so in a larger supercell, of 315 atoms whose images lie 13.3 Å apart, and corrected them likewise. That changed their energies by −0.07 eV at +3, +0.16 eV at +2, +0.06 eV at +1, −0.17 eV at 0, −0.19 eV at −1, +0.10 eV at −2, −0.13 eV at −3 and +0.13 eV at −4. DD-RSH-CAM wasn't run in that cell, and its energies at those charges are given the same changes. A still larger cell might move a level by up to as much again, either way. Any other charge takes the change of the nearest one that was repeated, or of that one's earlier structure where the larger cell chose another.", "As the Fermi level rises through the gap, the defect's charge goes from +3 to +1, then 0, then −1, then −2, then −3. (+3/+1) lies 1.02 eV above the valence-band top and 3.00 eV below the conduction-band bottom. It takes more than one electron at once (negative U), and there the charge +2 lies 0.42 eV higher. (+1/0) lies 2.11 eV above the valence-band top and 1.91 eV below the conduction-band bottom. (0/−1) lies 2.25 eV above the valence-band top and 1.76 eV below the conduction-band bottom. (−1/−2) lies 3.36 eV above the valence-band top and 0.65 eV below the conduction-band bottom. (−2/−3) lies 3.46 eV above the valence-band top and 0.56 eV below the conduction-band bottom.", "Counting from the valence-band top, the study from r²SCAN's energies, in HSE06's gap of 3.8 eV, has (+3/+1) at 1.02 eV; (+1/0) at 2.08 eV; (0/−1) at 2.28 eV; (−1/−2) at 3.19 eV; (−2/−3) at 3.60 eV. That puts (+3/+1) 2.78 eV, (+1/0) 1.72 eV, (0/−1) 1.52 eV, (−1/−2) 0.61 eV and (−2/−3) 0.20 eV below HSE06's conduction-band bottom.", "At a charge of +3, it has 2 C at 1.96 to 2.23 Å and 3 B at 1.99 to 2.29 Å, and one B atom has moved 1.0 Å away from it. At a charge of +1, it has 3 C at 2.00 to 2.27 Å and 5 B at 2.01 to 2.33 Å, and 2 B atoms have moved 0.7 Å away from it. At a charge of 0, with one unpaired electron and 50% of the atoms' spin on one Ta, two B and one C, it has 2 C at 2.06 to 2.26 Å and 9 B at 2.12 to 2.48 Å, and one C atom has moved 2.9 Å off its site. At a charge of −1, it has 10 B at 2.08 to 2.51 Å and 2 C at 2.08 to 2.21 Å, and one C atom has moved 2.9 Å off its site. At a charge of −2, with one unpaired electron, it has 3 C at 2.04 to 2.16 Å and 7 B at 2.17 to 2.43 Å, and one B atom has moved 2.8 Å off its site.", "The defect's own relaxation in DD-RSH-CAM gained 0.02 eV at +5, 0.01 eV at +4, 0.01 eV at +3, 0.01 eV at +2, 0.02 eV at +1, 0.01 eV at 0, 0.01 eV at −1, 0.02 eV at −2, 0.02 eV at −3 and 0.06 eV at −4.", "At a charge of 0 the defect can capture a hole from the valence-band top, which frees 2.11 eV. The atoms then rearrange, by 38.9 amu^½ Å in mass-weighted distance, and give 0.66 eV to phonons, so the emission peaks at 1.44 eV. That relaxation includes its change of −0.22 eV from the first supercell to the larger one in r²SCAN, since that cell changed the two charges' energies unequally. Of the first supercell's 0.88 eV, 0.07 eV is the correction for the cell's size, mostly for the ions' polarisation beyond it. The motion and its forces are only those within the cell. An atom moves by 1.5 Å or more, even to the nearest copy of the final structure. Any error in DD-RSH-CAM's gap passes into these energies. So this capture's relaxation may include a step from one well to another, which one pair of parabolas doesn't describe, and no phonon energy, Huang–Rhys factor, barrier or width is given. This isn't the light of a transition within Ta's own d or f shells, which wasn't calculated. This hybrid's light, as it's calculated here, wasn't checked against measurement.", "Where Ta has a partly filled d or f shell, its levels are less sure, since its starting structures and spins come mostly from semilocal functionals, and a hybrid too can misplace such a shell.", "The charges 0 and −2 are stable by 0.07 eV at most, which is within this method's error, so they may not all be stable."]}, "run_times": ["HSE06 single point, with a search for lower states, in our DFT code (120 atoms): 161 s on 8 vCPUs (AMD EPYC).", "HSE06 relaxation, with a search for lower states, in our DFT code, 12 runs (120 to 121 atoms): 82 to 1,283 s each on 8 vCPUs (AMD EPYC, Intel Xeon).", "HSE06 band edges of the host in our DFT code (15 atoms): 17 s on 16 vCPUs (AMD EPYC).", "HSE06 relaxation of the host's own cell in our DFT code (15 atoms): 28 s on 8 vCPUs (AMD EPYC).", "HSE06 band edges of the host in our DFT code (15 atoms): 174 s on 8 vCPUs (Intel Xeon).", "DD-RSH-CAM single point, with a search for lower states, in our DFT code (120 atoms): 174 s on 8 vCPUs (AMD EPYC).", "DD-RSH-CAM relaxation, with a search for lower states, in our DFT code, 12 runs (120 to 121 atoms): 95 to 2,269 s each on 8 vCPUs (AMD EPYC, Intel Xeon).", "DD-RSH-CAM band edges of the host in our DFT code (15 atoms): 22 s on 16 vCPUs (AMD EPYC).", "DD-RSH-CAM relaxation of the host's own cell in our DFT code (15 atoms): 44 s on 8 vCPUs (AMD EPYC).", "DD-RSH-CAM band edges of the host in our DFT code (15 atoms): 63 s on 8 vCPUs (AMD EPYC).", "HSE06 relaxation, with a search for lower states, in our DFT code, 5 runs (121 atoms): 14 to 34 s each on one H100.", "HSE06 single point, with a search for lower states, in our DFT code (121 atoms): 25 s on one H100.", "DD-RSH-CAM relaxation, with a search for lower states, in our DFT code, 5 runs (121 atoms): 23 to 70 s each on one H100.", "DD-RSH-CAM single point, with a search for lower states, in our DFT code (121 atoms): 12 s on one H100.", "HSE06 single point of a reference in our DFT code (1 atoms): 18 s on 8 vCPUs (AMD EPYC).", "r²SCAN single point, with a search for lower states, in our DFT code, 7 runs (120 to 121 atoms): 45 to 136 s each on 8 vCPUs (AMD EPYC, Intel Xeon).", "r²SCAN single point of a reference in our DFT code (1 atoms): 4 s on 8 vCPUs (AMD EPYC).", "G₀W₀ of the host in our DFT code (15 atoms): 17 s on 16 vCPUs (AMD EPYC).", "G₀W₀ of a doped supercell in our DFT code, 4 runs (121 atoms): 45 to 79 s each on 16 vCPUs (Intel Xeon)."]}